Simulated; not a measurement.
{"formula": "In5Ga2", "space_group": "P4/mbm", "property": "orbital make-up of the electronic states", "method": {"name": "r²SCAN, with Löwdin's projections of the states", "program": "our DFT code", "known_error": "In our tests on 61 crystals, our DFT code and VASP agreed within 0.05 eV on a centre and 1 point on a share nine times in ten, but another choice of orbitals often changes a share by 10 to 60% of itself, and typically moves a centre by 0.1 eV, or by 0.3 for an early metal's d and 0.7 for a metal's p."}, "notes": ["Our DFT code projects the states on free atoms' orbitals, made orthogonal by Löwdin's method, and our own script averages over energy, so counts and shares are approximate.", "A shell's centre is the mean energy of the middle 80% of its filled states, over all its element's atoms, and its marks are the means around their 10% and 90% points. Its count includes its share of the bonds, so a formally empty shell has one too.", "Energies are from the Fermi level, and states are counted down to −17 eV. A shell may have gaps between its marks, so its centre is a mean and needn't be a level. Weight in a distant band can pull a mark far out, and the centre too.", "Densities of states are of both spins, and are converged to about 5%, except beside narrow peaks and in dips. Those at the Fermi level are averaged over about 0.1 eV, so beside a steep edge they take in its tail.", "The rest of the states lies in shells that aren't named, such as most elements' outer s, or in no orbital, as between the atoms.", "These states are calculated without spin–orbit coupling, which would split In 5p."], "caution": "The crystal's structure or ground state is in some doubt; see the notes after the results.", "values": {"filled_shells": {"In 5s": {"electrons_per_atom": 1.2, "centre_eV": -4.67, "lower_mark_eV": -8.6, "upper_mark_eV": -1.1}, "In 5p": {"electrons_per_atom": 1.7, "centre_eV": -3.56, "lower_mark_eV": -8.3, "upper_mark_eV": -0.5}, "Ga 4s": {"electrons_per_atom": 1.4, "centre_eV": -4.99, "lower_mark_eV": -9.2, "upper_mark_eV": -1.0}, "Ga 4p": {"electrons_per_atom": 1.8, "centre_eV": -3.91, "lower_mark_eV": -8.0, "upper_mark_eV": -0.6}}, "states_at_the_fermi_level_per_eV_per_atom": 0.43, "mean_states_per_eV_per_atom_in_ranges_from_the_fermi_level": {"−1.5 to 0 eV": 0.44, "−0.3 to 0 eV": 0.46, "0 to 0.3 eV": 0.43, "0 to 1.5 eV": 0.45}, "shares_at_the_fermi_level_percent": {"In 5p": 53, "Ga 4p": 20, "In 5s": 17, "Ga 4s": 8, "the rest": 2}, "states_at_the_fermi_level_per_eV_per_atom_of_its_element": {"In 5s": 0.1, "In 5p": 0.32, "Ga 4s": 0.13, "Ga 4p": 0.29}}, "structure": {"cell": {"a": 10.451, "c": 3.148}, "sites": [["In", "2c", 0, 0.5, 0.5], ["In", "8j", 0.0691, 0.2024, 0.5], ["Ga", "4g", 0.1783, 0.6783, 0]], "relaxed_in": "r²SCAN", "starting_structure": "a calculated one from the Open Quantum Materials Database"}, "ground_state": {"method": "r²SCAN", "program": "our DFT code", "energy_above_hull_meV_per_atom": 81, "magnetic_order": "none"}, "notes_on_the_results": {"notes": ["Within 1.5 eV of the Fermi level the density of states, per eV and atom and averaged over about 0.1 eV, is highest (0.50) at +0.90 eV. Within 1.5 eV of the Fermi level it is lowest (0.41) at −0.40 eV.", "The remaining notes are on the crystal's structure and ground state.", "Another structure of this formula, one from Alexandria in space group P-1, lies 19 meV per atom below the crystal."]}, "run_times": {"this_property": ["Our DFT code, r²SCAN single point with density of states (14 atoms, 176 k-points, 1,029-point k-mesh for the density of states): 56 s on 16 vCPUs (Intel Xeon)."]}}